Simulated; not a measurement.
{"formula": "AgBSe2", "space_group": "P-1", "property": "Seebeck coefficient against doping and temperature", "of": {"carriers": "holes"}, "method": {"name": "Boltzmann equation at a constant relaxation time, on HSE06's bands with spin–orbit coupling, as our own script fitted them to its levels and r²SCAN's", "program": "The DFT code and BoltzTraP2 26.3.1", "known_error": "In our only tests with gaps over 1 eV in r²SCAN, on three oxides and TiCoSb, whose gaps reach 2.2 eV, it fell short of all 14 measured coefficients, typically by a third."}, "notes": ["BoltzTraP2 interpolated the bands from 603 k-points that symmetry leaves distinct, and misses further points near the edges by about 1 meV.", "Each mass is that of one parabolic band with as many holes and the same conductivity or Seebeck coefficient.", "The values without an axis are for grains of all orientations side by side. In so low a symmetry the axes are the conductivity's principal ones, which are found anew at each doping and temperature.", "While one sign of carrier conducts, the coefficient depends on how the relaxation time changes with energy, and not on its length. The second set of values has scattering in proportion to the density of states, which in doped crystals missed measurements by more, nearly always falling short, and sometimes had the wrong sign.", "The highest power factor is sought among the dopings of 10¹⁷ to 10²¹ per cm³ that give the coefficient the carriers' own sign, and leave the Fermi level within 0.5 eV of the gap.", "Doping only moves the Fermi level in the static crystal's bands, which is crude at 10²¹ per cm³. Phonon drag and polarons are left out, and whether the crystal can be so doped or so heated isn't calculated.", "The remaining notes are on the crystal's structure and ground state.", "r²SCAN+rVV10 puts Cu's and Ag's filled d levels too high, so such a compound's gap is typically 0.6 to 1.1 eV too narrow, and can close."], "caution": "Some of these results are doubtful; see the notes after them.", "values": {"net_doping_per_cm3": [1e+18, 1e+19, 1e+20, 1e+21], "seebeck_coefficient_microvolt_per_K": {"300 K": [515, 320, 146, 46], "600 K": [620, 422, 233, 83], "900 K": [677, 480, 285, 114]}, "seebeck_coefficient_with_scattering_by_density_of_states_microvolt_per_K": {"300 K": [448, 254, 91, 35], "600 K": [550, 353, 168, 56], "900 K": [612, 415, 224, 76]}, "seebeck_coefficient_by_axis_microvolt_per_K": {"best conducting": {"300 K": [514, 319, 145, 44], "600 K": [617, 420, 231, 77], "900 K": [672, 474, 279, 104]}, "second": {"300 K": [515, 320, 147, 58], "600 K": [624, 427, 239, 105], "900 K": [694, 496, 304, 146]}, "third": {"300 K": [531, 336, 161, 33], "600 K": [639, 441, 249, 85], "900 K": [699, 501, 305, 137]}}, "conductivity_over_relaxation_time_1e18_per_ohm_m_s": {"300 K": [0.04, 0.4, 3.7, 27], "600 K": [0.034, 0.34, 3.3, 26], "900 K": [0.03, 0.3, 2.9, 25]}, "conductivity_over_relaxation_time_by_axis_1e18_per_ohm_m_s": {"best conducting": {"300 K": [0.095, 0.94, 8.7, 63], "600 K": [0.079, 0.79, 7.6, 59], "900 K": [0.069, 0.69, 6.7, 55]}, "second": {"300 K": [0.019, 0.18, 1.7, 13], "600 K": [0.016, 0.16, 1.5, 14], "900 K": [0.015, 0.15, 1.4, 14]}, "third": {"300 K": [0.0069, 0.069, 0.69, 5.0], "600 K": [0.0068, 0.068, 0.67, 5.2], "900 K": [0.0066, 0.066, 0.65, 5.5]}}, "undoped_seebeck_coefficient_microvolt_per_K": {"900 K": -290}, "undoped_seebeck_coefficient_with_scattering_by_density_of_states_microvolt_per_K": {"900 K": -702}, "undoped_seebeck_coefficient_by_axis_microvolt_per_K": {"best conducting": {"900 K": -599}, "second": {"900 K": 249}, "third": {"900 K": -168}}, "undoped_conductivity_over_relaxation_time_1e18_per_ohm_m_s": {"900 K": 0.00023}, "undoped_conductivity_over_relaxation_time_by_axis_1e18_per_ohm_m_s": {"best conducting": {"900 K": 0.0004}, "second": {"900 K": 0.00021}, "third": {"900 K": 7.1e-05}}, "undoped_carriers_of_each_sign_per_cm3": {"900 K": 2700000000000000.0}, "fermi_level_below_the_valence_band_top_eV": {"300 K": [-0.09, -0.03, 0.05, 0.23], "600 K": [-0.24, -0.12, 0.01, 0.22], "900 K": [-0.42, -0.24, -0.05, 0.2]}, "conductivity_mass_in_electron_masses": {"300 K": [0.7, 0.71, 0.76, 1.0], "600 K": [0.83, 0.83, 0.86, 1.1], "900 K": [0.94, 0.94, 0.96, 1.1]}, "seebeck_mass_in_electron_masses": {"300 K": [1.2, 1.2, 1.3, 1.5], "600 K": [1.3, 1.3, 1.4, 1.4], "900 K": [1.4, 1.4, 1.4, 1.4]}, "highest_power_factor_over_relaxation_time_1e10_W_per_m_K2_s": {"300 K": 8.0, "600 K": 22, "900 K": 35}, "doping_at_that_power_factor_per_cm3": {"300 K": 2e+20, "600 K": 4e+20, "900 K": 5e+20}, "seebeck_coefficient_at_that_power_factor_microvolt_per_K": {"300 K": 121, "600 K": 141, "900 K": 156}, "gap_of_these_bands_eV": 1.67}, "structure": {"cell": {"a": 4.411, "b": 7.189, "c": 7.056, "alpha": 59.59, "beta": 85.59, "gamma": 88.16}, "sites": [["Ag", "2i", 0.245, 0.1204, 0.5056], ["B", "2i", 0.1033, 0.5802, 0.6024], ["Se", "2i", 0.1013, 0.7085, 0.2771], ["Se", "2i", 0.2682, 0.6894, 0.7714]], "relaxed_in": "r²SCAN+rVV10", "starting_structure": "a calculated one from the Alexandria database"}, "ground_state": {"method": "r²SCAN+rVV10", "program": "dft", "energy_above_hull_meV_per_atom": 117, "magnetic_order": "none"}, "notes_on_the_results": {"notes": ["The bands are r²SCAN's, corrected by a fit to HSE06's own levels at 44 k-points. Near the edges the fit misses a point that is left out of it by about 3 meV, on average.", "The bands have a gap of 1.67 eV, against a gap of 1.13 eV in r²SCAN with spin–orbit coupling.", "Within 0.3 eV of their top, the valence bands have maxima at Γ (one valley).", "The undoped values hang on the gap, and the coefficient above all on the assumption that electrons and holes have the same relaxation time. At 900 K they hold only for a perfect crystal, since a real one's defects can outnumber so few carriers. At 900 K the coefficient can be tens of μV/K off, since the sums count no state over 18 kT from the Fermi level. At 300 and 600 K the gap is too wide for the sums to give them.", "The remaining notes are on the crystal's structure and ground state.", "Another structure of this formula, one built by analogy with a form of CuBSe₂, in space group I-42d, lies 71 meV per atom below the crystal."]}, "run_times": {"this_property": ["r²SCAN single point (8 atoms, 60 k-points): 9 s on 4 vCPUs (AMD EPYC).", "r²SCAN single point (8 atoms, 210 k-points): 9 s on 16 vCPUs (AMD EPYC).", "r²SCAN single point with band energies (8 atoms, 60 k-points, bands at 178 k-points): 8 s on 16 vCPUs (AMD EPYC).", "r²SCAN single point with band energies (8 atoms, 60 k-points, bands at 22 k-points): 10 s on 4 vCPUs (AMD EPYC).", "r²SCAN+SOC single point with band energies, 8 runs (8 atoms, 60 k-points): from 12 s (bands at 19 k-points) to 41 s (bands at 132 k-points) on 16 vCPUs, summing to 3.3 min.", "Gaussian-process model of a hybrid's correction to the bands, 3 runs: 1 to 2 s each on 4 vCPUs, summing to 5 s.", "HSE06+SOC single point with band energies, 2 runs (8 atoms, 24 k-points, light settings): 94 s (bands at 12 k-points) and 1.8 min (bands at 18 k-points) on 16 vCPUs (Intel Xeon).", "BoltzTraP2, band interpolation and Boltzmann transport (8 atoms, 4 bands, 603 irreducible k-points): 8 s on 4 vCPUs (AMD EPYC).", "BoltzTraP2, band interpolation and search for valleys (8 atoms, 4 bands, 603 irreducible k-points): 5 s on 4 vCPUs (AMD EPYC).", "Together these used 1.9 vCPU-hours."]}}